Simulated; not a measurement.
{"material": "A free film of non-polar orthorhombic (Pbcn) HfO2 with (111) faces, 3 layers of cations thick, at its crystal's own lattice, bare", "series": ["A free film of HfO2 with faces that come from the fluorite cube's {111}, 3 layers of cations thick, at its crystal's own lattice, bare. What changes is the phase and its face.", "A free film of non-polar orthorhombic (Pbcn) HfO2 with (111) faces, at its crystal's own lattice, bare. What changes is the thickness.", "A free film of a compound in the phase non-polar orthorhombic (Pbcn) with (111) faces, 3 layers of cations thick, at its crystal's own lattice, bare. What changes is the compound."], "method": "Plane-wave PAW DFT in VASP 6.6.1, with static nuclei and a 600 eV cutoff, on a neutral periodic film of Hf12O24 with 14 Å of vacuum and a dipole correction. It was cut from the crystal's r²SCAN+rVV10 structure (indexed on a cell of 4.899, 5.708 and 5.204 Å at 90.0°, 90.0° and 90.0°), with a face of 7.148 × 7.523 Å at 116.5°. Energies are on a 1×2 k-mesh that is shifted off Γ. Levels are on a 2×2 one with Γ, which can miss a band's edge, and so are HSE06's energies, as differences from r²SCAN+rVV10's. One-shot HSE06 is HSE06's energy and levels on r²SCAN+rVV10's orbitals, without self-consistency. There is no vibrational energy, substrate or electrode. The learned potential PET-MAD, with an electrostatic term of ours, relaxed 272 arrangements of a face on 1 cut between the layers of cations, with the inside held, and then 16 whole films. It also relaxed 16 starts made from the forms that like films take at another thickness or strain, in a smaller cell or in a like compound. With steps from PET-MAD, r²SCAN+rVV10 relaxed 4 structures, and this is the lowest that keeps the phase. The others ended -0.94, -0.94 and -0.94 eV from it. No larger cell was searched, and no other phase unless this film or a like one fell into it. Every atom was free, with no symmetry. The other functionals' values are single points on that structure and on its crystal's. By our own marks, a film keeps its phase if at most a twentieth of its middle layers' bonds break, as few are new, and as vectors they lie within 0.35 Å of the crystal's on average. A bond that moves by over 1.2 Å counts as broken.", "known_errors": ["r²SCAN+rVV10's bare surface energies, as means over Wulff shapes, against 17 measured on oxides, nearly all by calorimetry on powders: 28% off on average (our mark is 25%), and 7 are too large in size; the changes between them are 79% off (mark 50%), and 37 of 49 go the right way. This missed our marks. The measurements disagree too: monoclinic ZrO2 has 3.45 J/m² by its heat of solution (Radha et al., 2009), and 1.93 by that of adsorbing water (Drazin and Castro, 2015).", "r²SCAN+rVV10's shifts of the outer atoms, against 18 from diffraction on TiO2, Al2O3, MgO and ZnO: 64% off on average (our mark is 40%), and 12 are too large in size; 16 of 18 have the right sign. This missed our marks.", "The crystals' ionisation energies in HSE06, one-shot or self-consistent, against 9 from photoemission on oxides and GaN: 7% off on average (our mark is 10%), and 3 are too large in size; the changes between them are 71% off (mark 50%), and 24 of 27 go the right way. This missed our marks.", "A search with twice the effort, from another seed, found a lower form, by over 0.02 J/m², in 0 of 40 bare films that keep their phase. The largest gain was 0.00 J/m², or 0% of their mean surface energy.", "The records give the forms so found, but a film with no such start may have missed as much.", "In PBEsol, Quantum ESPRESSO's energies for each area differ from VASP's by 1.1% on average, in 82 of our bare films.", "On average over the 348 of our bare HfO2 films that had both, one-shot HSE06 differs from self-consistent HSE06 by 0.3% in the energy for each area, +0.05 eV (+0.6%) in the ionisation energy and +0.13 eV (+2.5%) in the gap.", "Another code, our DFT code, with its own PAW files, puts the polar, antipolar and tetragonal crystals' r²SCAN+rVV10 energies over the monoclinic's within 2.1 meV per cation of VASP's, and within 3.5%."], "doubts": ["Some of these results are doubtful; see the notes after them."], "thickness_at_the_crystal's_density_nm": 0.91, "r²SCAN+rVV10_phase": "Of the 42 bonds that its middle has as cut, it has broken 0, and it has made 0 new. As vectors they lie 0.14 Å from the crystal's. The coordination there is 5.9. So it keeps its phase. It is only metastable, as another film that was found lies 0.94 eV a cell (79 meV per cation) lower in r²SCAN+rVV10, at the same lattice. Of the 42 bonds that that one's middle has as cut, it has broken 0, and it has made 6 new. As vectors they lie 0.43 Å from the crystal's. The coordination there is 6.6. So it has left its phase, as it was cut. Of the compound's crystals that we calculated, each turned and strained to fit, the nearest to its middle is monoclinic (P2₁/c), with the atoms a root-mean-square 0.17 Å off, and the next is non-polar orthorhombic (Pbcn), at 0.38 Å. That is no close fit.", "energies": {"about": "The film's energy over that of its crystal, for the area of its two faces, so it's their mean.", "surface_energy_J_per_m2": {"r²SCAN+rVV10": 1.69, "r²SCAN": 1.476, "PBEsol": 1.357, "LDA": 1.556, "one-shot HSE06": 1.346, "HSE06": 1.341, "spread_as_percent_of_the_main_value": 21}, "the_compound's_usual_phase": "monoclinic (P2₁/c)", "the_film's_energy_over_that_phase's_crystal_meV_per_cation": {"r²SCAN+rVV10": 966.2, "r²SCAN": 831.4, "PBEsol": 812.6, "LDA": 963.9, "one-shot HSE06": 738.9, "HSE06": 736.9}, "its_own_crystal's_part_of_that_meV_per_cation": {"r²SCAN+rVV10": 120.4, "r²SCAN": 92.7, "PBEsol": 133.1, "LDA": 184.9, "one-shot HSE06": 65.4, "HSE06": 65.5}}, "r²SCAN+rVV10_stress": {"about": "The film's stress beyond its crystal's, as the mean of its two faces. It's positive where a face would shrink, and x is along the cell's first axis.", "surface_stress_N_per_m": {"xx": 1.64, "yy": 1.53, "xy": -0.6}}, "levels_eV": {"the_top's_vacuum_over_the_bottom's": {"r²SCAN+rVV10": 0.0, "r²SCAN": 0.0, "PBEsol": 0.0, "LDA": 0.0, "HSE06": 0.0}, "about_the_edges": "Against the vacuum beside each face. The film's own edges are its last filled and first empty levels, wherever in the film they lie. The crystal's edges are those of the bulk, placed by the mean potential at the middle layers' cations, so they leave out surface states and confinement.", "the_film's_own_edges": {"r²SCAN+rVV10": {"top": {"ionisation_energy": 7.04, "electron_affinity": 2.48}, "bottom": {"ionisation_energy": 7.04, "electron_affinity": 2.48}, "gap": 4.56}, "one-shot HSE06": {"top": {"ionisation_energy": 7.79, "electron_affinity": 2.13}, "bottom": {"ionisation_energy": 7.79, "electron_affinity": 2.13}, "gap": 5.66}, "HSE06": {"top": {"ionisation_energy": 7.75, "electron_affinity": 2.23}, "bottom": {"ionisation_energy": 7.75, "electron_affinity": 2.23}, "gap": 5.52}}, "the_crystal's_edges": {"r²SCAN+rVV10": {"top": {"ionisation_energy": 7.85, "electron_affinity": 2.46}, "bottom": {"ionisation_energy": 7.85, "electron_affinity": 2.46}, "gap": 5.39}, "one-shot HSE06": {"top": {"ionisation_energy": 8.58, "electron_affinity": 1.99}, "bottom": {"ionisation_energy": 8.58, "electron_affinity": 1.99}, "gap": 6.59}, "HSE06": {"top": {"ionisation_energy": 8.57, "electron_affinity": 2.09}, "bottom": {"ionisation_energy": 8.57, "electron_affinity": 2.09}, "gap": 6.48}}}, "r²SCAN+rVV10_structure": {"about": "Coordinations are Hoppe's effective ones, with their weighted bond lengths. An anion's charge is Bader's, with its hydrogens'. A face's anions are those down to 1.2 Å under its outer layer of cations.", "space_group_within_0.05_A": "P-1", "its_cut_leaves_two_like_faces": true, "the_crystal": {"coordination": 5.9, "bond_A": 2.081, "bader_charge_e": 2.67, "anions": ["8 O on 3 cations at 2.09 Å, -1.33 e"]}, "layers_of_cations_from_the_top": {"coordination": [4.9, 5.9, 4.9], "bond_A": [2.044, 2.078, 2.044], "bader_charge_e": [2.61, 2.66, 2.61]}, "spacings_between_them_A": [3.016, 3.016], "their_changes_from_the_crystal's_percent": [-0.3, -0.3], "each_face's_anions_and_any_foreign_ones_inside": {"top": ["3 O on 2 cations at 1.97 Å, -1.26 e", "4 O on 3 cations at 2.12 Å, -1.35 e"], "bottom": ["3 O on 2 cations at 1.97 Å, -1.26 e", "4 O on 3 cations at 2.12 Å, -1.35 e"]}, "cell_A": [[7.148, 0.0, 0.0], [-3.358, 6.731, 0.0], [0.0, 0.0, 22.3]], "fractional_positions": {"O": "0.7623 0.6617 0.6866; 0.3864 0.6974 0.6736; 0.2154 0.9994 0.6715; 0.7938 0.0674 0.6505; 0.6042 0.2909 0.6363; 0.1876 0.3476 0.6052; 0.0237 0.6554 0.5953; 0.6468 0.6945 0.5754; 0.4262 0.9474 0.5546; 0.0430 0.9780 0.5435; 0.8633 0.2833 0.5354; 0.4570 0.3419 0.5061; 0.2661 0.5757 0.4940; 0.8598 0.6344 0.4646; 0.6801 0.9397 0.4565; 0.2969 0.9702 0.4454; 0.0762 0.2232 0.4246; 0.6995 0.2623 0.4047; 0.5354 0.5701 0.3948; 0.1189 0.6267 0.3637; 0.9293 0.8502 0.3496; 0.5076 0.9182 0.3285; 0.3367 0.2202 0.3264; 0.9608 0.2558 0.3134", "Hf": "0.4603 0.9678 0.6437; 0.4963 0.5149 0.6418; 0.9377 0.8827 0.6344; 0.9112 0.3667 0.6210; 0.1435 0.2568 0.5139; 0.1354 0.7636 0.5129; 0.5877 0.1542 0.4871; 0.5796 0.6609 0.4861; 0.8119 0.5510 0.3790; 0.7854 0.0349 0.3656; 0.2268 0.4027 0.3582; 0.2628 0.9498 0.3563"}}, "notes_on_the_results": {"doubts": ["Any faces with which it leaves its phase are passed over, so its faces needn't be those that it has at other thicknesses.", "No barrier towards the lower film was calculated, so this one may only rest on a shoulder on the way there."]}, "run_times": ["a crystal's r²SCAN+rVV10 relaxation in VASP, with steps from PET-MAD, 3 runs (12 to 24 atoms): 415 to 482 s each on 16 vCPUs (AMD EPYC).", "a search of the faces with the learned potential PET-MAD, 2 runs (36 atoms): 134 to 258 s each on 16 vCPUs (Intel Xeon).", "a film's r²SCAN+rVV10 relaxation in VASP, with steps from PET-MAD, 4 runs (36 atoms): 366 to 1,544 s each on 16 vCPUs (AMD EPYC, Intel Xeon).", "relaxations with the learned potential PET-MAD, 2 runs (36 atoms): 47 to 61 s each on 8 vCPUs (AMD EPYC, Intel Xeon).", "a film's single points in VASP, in r²SCAN+rVV10, r²SCAN, PBEsol and the LDA, with Bader's charges by critic2 (36 atoms): 535 s on 16 vCPUs (AMD EPYC).", "a film's one-shot HSE06 single point in VASP, after one in r²SCAN+rVV10 (36 atoms): 404 s on 16 vCPUs (AMD EPYC).", "a film's HSE06 single point in VASP, after one in r²SCAN+rVV10 (36 atoms): 3,127 s on 32 vCPUs (AMD EPYC).", "a crystal's single points in VASP, in r²SCAN+rVV10, r²SCAN, PBEsol and the LDA, with Bader's charges by critic2 (12 atoms): 211 s on 8 vCPUs (AMD EPYC).", "a crystal's one-shot HSE06 single point in VASP, after one in r²SCAN+rVV10, 3 runs (12 atoms): 135 to 242 s each on 8 vCPUs (AMD EPYC).", "a crystal's HSE06 single point in VASP, after one in r²SCAN+rVV10, 3 runs (12 atoms): 583 to 1,277 s each on 32 vCPUs (AMD EPYC).", "a crystal's single points in VASP, in r²SCAN+rVV10, r²SCAN, PBEsol and the LDA, with Bader's charges by critic2, 2 runs (12 atoms): 176 to 228 s each on 16 vCPUs (AMD EPYC).", "a crystal's r²SCAN+rVV10 relaxation in VASP, with steps from PET-MAD, 6 runs (12 atoms): 264 to 519 s each on 8 vCPUs (AMD EPYC)."]}